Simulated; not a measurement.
{"formula": "ZnMoF5", "space_group": "P2_1/c", "property": "electric field gradients and quadrupole couplings", "method": {"name": "r²SCAN+U (U = 2.7 eV on Mo)", "program": "dft", "known_error": "In our tests on 74 crystals, none a known magnet or with a U, 83 quadrupole couplings lay typically 10% from the measured ones, but small ones can be far off, and in four salts with nearly degenerate d orbitals Fe's Mössbauer splittings were mostly 1.6 to 3 times too large."}, "notes": ["The gradients are for atoms at rest. Vzz is the tensor's principal value of largest size. A coupling is the size of eQVzz/h, for the isotope's tabulated quadrupole moment Q (Stone, IAEA, INDC(NDS)-0833, 2021). A site's number counts its element's sites in the structure's order.", "The gradients are those of the magnetic state, whose order, uneven filling of the orbitals or slight distortion can give a site a gradient or an asymmetry that the structure's symmetry forbids. Where it makes a site's atoms differ, the largest is given. An NQR line leaves out the hyperfine field of that order, which would split it.", "The remaining notes are on the crystal's structure and ground state.", "The gap in r²SCAN+U may be too narrow, but a U on Mo or W can also open a gap in a crystal that is really a metal.", "r²SCAN+U can choose the wrong magnetic order, or give one to a crystal that really has none."], "caution": "Some of these results are doubtful; see the notes after them.", "values": {"sites": {"Zn": {"Vzz_1e21_V_per_m2": 6.75, "asymmetry": 0.8, "Vzz_axis": "at 85° to its shortest bond (to F)", "isotope": "67Zn", "quadrupole_coupling_size_MHz": 19.9, "highest_NQR_line_MHz": 5.45}, "Mo": {"Vzz_1e21_V_per_m2": 4.73, "asymmetry": 0.43, "isotope": "95Mo", "quadrupole_coupling_size_MHz": 2.52, "highest_NQR_line_MHz": 0.729}, "F1": {"Vzz_1e21_V_per_m2": 10.7, "asymmetry": 0.44}, "F2": {"Vzz_1e21_V_per_m2": -8.78, "asymmetry": 0.93}, "F3": {"Vzz_1e21_V_per_m2": 14.0, "asymmetry": 0.07}, "F4": {"Vzz_1e21_V_per_m2": 11.7, "asymmetry": 0.22}, "F5": {"Vzz_1e21_V_per_m2": 9.55, "asymmetry": 0.71}}}, "structure": {"cell": {"a": 5.079, "b": 10.223, "c": 7.736, "beta": 108.08}, "sites": [["Zn", "4e", -0.0124, -0.0011, 0.2832], ["Mo", "4e", 0.4074, 0.2417, 0.1341], ["F", "4e", 0.0778, 0.118, 0.1111], ["F", "4e", 0.1572, 0.1026, 0.5149], ["F", "4e", 0.2439, 0.6428, 0.8222], ["F", "4e", 0.3641, 0.5838, 0.2507], ["F", "4e", 0.3768, 0.1751, 0.874]], "relaxed_in": "r²SCAN+U (U = 2.7 eV on Mo)", "starting_structure": "a calculated one from the Alexandria database"}, "ground_state": {"method": "r²SCAN+U", "program": "dft", "energy_above_hull_meV_per_atom": 67, "magnetic_order": "ferromagnetic", "kind_of_order_is_decided_in_this_method": false}, "notes_on_the_results": {"notes": ["Where the asymmetry is near 1, Vzz's sign and axis say little.", "The remaining notes are on the crystal's structure and ground state.", "The magnetic order is undecided, since the lowest states are too close to rank with confidence.", "The gap depends on the order: in r²SCAN+U and on the same k-points, another state, with opposed spins and no net moment, has a gap that is 0.12 eV wider."]}, "run_times": {"this_property": ["r²SCAN+U single point with electric field gradients (28 atoms, 96 k-points, spin-polarised): 50 s on 16 vCPUs (AMD EPYC)."]}}